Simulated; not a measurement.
{"formula": "Sc4Pt2Cu", "space_group": "R-3m", "property": "optical response and colour of a metal", "method": {"name": "r²SCAN", "program": "dft", "known_error": "In our tests on 21 metals, its reflectance near 633 nm missed the measured one by 4 percentage points in the median, but by 19 to 28 in copper, TiN and AuAl₂, and in an earlier test by 38 in VN."}, "notes": ["The spectrum is that of independent particles, without local fields or spin–orbit coupling. The free electrons' damping isn't calculated, but taken as 0.1 eV. The transitions between bands are smeared by 0.1 eV, and their lifetimes, which would smooth peaks and dips, are left out.", "A reflectance is a flat surface's at normal incidence, and the colour is that of its mirror reflection in daylight. They and ε are means over polarisations. The film is free-standing and has that mean ε, and the sunlight is AM1.5G. The sphere is far smaller than the wavelength, and a value for a range is a mean over photon energy. The dip is the lowest clear local minimum from 390 to 750 nm, and its place is only rough.", "The lowest plasmon is taken as the first energy at which ε₁ rises through zero with an ε₂ under 2, or under 5 if that zero is sharp. The strongest peak of energy loss can lie far higher. Over 8 eV ε₁ often grazes zero, so the plasmon can be many eV wide, and another zero could have counted. Its energy hasn't been tested against measurement."], "structure": {"cell": {"a": 4.589, "c": 22.218}, "sites": [["Sc", "6c", 0, 0, 0.1269], ["Sc", "6c", 0, 0, 0.3776], ["Pt", "6c", 0, 0, 0.2518], ["Cu", "3a", 0, 0, 0]], "relaxed_in": "r²SCAN", "starting_structure": "a calculated one from the Alexandria database"}, "values": {"unscreened_plasma_energy_of_free_electrons_eV": 3.34, "least_unscreened_plasma_energy_over_polarisations_eV": 3.23, "polarisation_of_plasmon_and_onset": "none, as they are those of the mean ε", "lowest_plasmon_eV": 12.12, "interband_onset_eV": null, "reflectance_percent": {"450 nm": 32, "550 nm": 37, "633 nm": 52, "650 nm": 54}, "permittivity_at_633_nm": {"ε1": -4.0, "ε2": 9.8}, "dip_in_reflectance": {"wavelength_nm": 410, "reflectance_percent": 29}, "interband_ε2": {"0.5 eV": 65, "0.75 eV": 35, "1 eV": 28, "1.25 eV": 25, "1.5 eV": 17, "2 eV": 9.1, "3 eV": 6.7, "5 eV": 9.4}, "plasmonic_quality_−ε1/ε2_at_633_nm": 0.41, "colour_CIELAB": {"L*": 69, "a*": 10, "b*": 11, "C*": 15}, "sunlight_absorbed_by_an_opaque_piece_percent": 47, "daylight_through_a_10_nm_film_percent": 49, "width_of_hyperbolic_range_eV": 0.0, "absorption_of_a_small_sphere_in_water_um2_per_um3": {"400 to 700 nm": 24, "700 to 1350 nm": 7.2}, "mean_interband_ε2_from_800_to_2500_nm": 31}, "ground_state": {"method": "r²SCAN", "program": "dft", "energy_above_hull_meV_per_atom": 35, "magnetic_order": "none"}, "notes_on_the_results": {"notes": ["The free electrons' plasma energy is 3.34 eV (3.4 across c and 3.2 along c). The mean ε₁ first rises through zero at 2.28 eV, but with an ε₂ of 6.9 that is too damped to count as a plasmon. The lowest zero that is sharp, or has little loss, is the plasmon at 12.12 eV.", "Up to 8 eV, the mean ε₂ of the transitions between bands has local peaks of 11 at 4.4 eV and 10 at 6.2 eV. It is already over 1 at 0.3 eV, the lowest energy that is looked at, so no onset is given. A clear window, in which it stays under 1 just above the plasmon, is looked for only where the plasmon lies under 5 eV.", "At 633 nm, depending on the polarisation, it reflects 51% across c and 55% along c, a contrast of 3 points by the unrounded values.", "Between 0.5 and 5 eV, a small sphere of it in water absorbs with its most prominent peak at 2.19 eV, where its cross-section for each volume is 29 μm² per μm³ and ε is −2.1 + 7.1i for the polarisation that absorbs most. By 5 eV that cross-section has risen further, to 46. The sphere's plasmon needs ε₁ near −3.5 and a small ε₂.", "From 2.25 eV to 2.36 eV, ε₁ is negative for one polarisation and positive for another. But to count as hyperbolic it has to be larger in size than ε₂ in both, and no such range is 0.05 eV wide. Within that stretch it comes nearest at 2.30 eV, where ε is 0.70 + 7.0i across c and −0.67 + 6.7i along c."]}, "run_times": {"this_property": ["r²SCAN single point with independent-particle optics (7 atoms, 500 k-points, 121 bands, k·p interpolation between the k-points): 76 s on 4 vCPUs (AMD EPYC)."]}}